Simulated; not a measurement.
{"formula": "Sc2Rh3Ir3B4", "space_group": "P2/m", "property": "plasma frequency and Fermi velocity", "method": {"name": "r²SCAN", "program": "The DFT code and BoltzTraP2 26.3.1", "known_error": "In our tests on 28 metals, its plasma frequencies missed the measured ones by 13% in the median and were mostly too high, most of all in the magnets Fe and FeSn, at 1.7 and 2.6 times the measured."}, "notes": ["BoltzTraP2 interpolated the bands from 978 irreducible k-points. The sums over the Fermi surface are at 300 K, without spin–orbit coupling. The plasma frequency is Drude's, unscreened. All electrons are taken to have one mean free path λ, which isn't calculated. Correlations that make electrons heavier are left out.", "These are the figures of the magnetic order that is given, and can change much with that order.", "The remaining notes are on the crystal's structure and ground state.", "r²SCAN can give a metal moments that are too large, or that the real one lacks, and can choose the wrong order."], "caution": "The crystal's structure or ground state is in some doubt; see the notes after the results.", "structure": {"cell": {"a": 5.479, "b": 2.913, "c": 9.543, "beta": 90.17}, "sites": [["Sc", "2m", 0.2513, 0, 0.2519], ["Rh", "1b", 0, 0.5, 0], ["Rh", "1e", 0.5, 0.5, 0], ["Rh", "1f", 0, 0.5, 0.5], ["Ir", "1h", 0.5, 0.5, 0.5], ["Ir", "2n", 0.2473, 0.5, 0.7508], ["B", "2m", 0.2482, 0, 0.5839], ["B", "2m", 0.2498, 0, 0.918]], "relaxed_in": "r²SCAN", "starting_structure": "a calculated one, made by putting other elements into a structure from the Materials Project or the Crystallography Open Database and relaxing it with the learned potential PET-OMat"}, "values": {"plasma_frequency_eV": 3.73, "rms_fermi_velocity_1e5_m_per_s": 4.99, "resistivity_times_mean_free_path_1e-16_ohm_m2": 19.7, "lowest_plasma_frequency_eV": 3.39, "highest_plasma_frequency_eV": 4.25, "resistivity_times_mean_free_path_along_best_axis_1e-16_ohm_m2": 13.4, "resistivity_times_mean_free_path_along_worst_axis_1e-16_ohm_m2": 26.8}, "ground_state": {"method": "r²SCAN", "program": "dft", "energy_above_hull_meV_per_atom": 51, "magnetic_order": "antiferromagnetic", "kind_of_order_is_decided_in_this_method": false}, "notes_on_the_results": {"notes": ["The plasma frequency is 4.25 eV along b, 3.50 at 12° from the normal to the bc plane and 3.39 at 12° from c, with a root mean square of 3.73. On their own k-mesh, these sums have 0.27 states per eV and atom at the Fermi level.", "The resistivity times λ is 13.4 × 10⁻¹⁶ Ω m² along b, 24.9 at 2° from the normal to the bc plane and 26.8 at 2° from c, with a harmonic mean of 19.7.", "The remaining notes are on the crystal's structure and ground state.", "The magnetic order is undecided, since the lowest states are too close to rank with confidence."]}, "run_times": {"this_property": ["r²SCAN single point with band energies, 6 runs (12 atoms, 576 k-points, spin-polarised): from 49 s (bands at 143 k-points) to 97 s (bands at 489 k-points) on 16 vCPUs (AMD EPYC), summing to 6.9 min.", "BoltzTraP2, band interpolation and Boltzmann transport, 3 runs (12 atoms): from 7 s (16 bands, 143 irreducible k-points) to 14 s (18 bands, 978 irreducible k-points) on 4 vCPUs (AMD EPYC), summing to 31 s.", "Together these used 1.9 vCPU-hours."]}}